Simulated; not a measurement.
{"formula": "CaAl2", "space_group": "Fd-3m", "property": "relaxed structure and ground state", "method": {"name": "rev-vdW-DF2", "program": "VASP 6.6.1", "in_general": "The crystal is relaxed with density functional theory in VASP, a plane-wave PAW code, using rev-vdW-DF2, a nonlocal van der Waals functional, with spin. DFT starts from a learned potential's guess (PET-MAD or PET-OMat) where that lies near the starting structure, and from the starting structure too where the guess goes far. A few collinear magnetic orders are tried wherever a moment survives, and the relaxation keeps the starting symmetry unless such an order lowers it. All this is at 0 K, for perfectly ordered crystals, without zero-point energy, spin–orbit coupling or a Hubbard U. VASP gives the energies, forces and stresses, and our own optimiser moves the atoms and the cell, with the stress corrected for the finite cutoff."}, "values": {"volume_Å3_per_atom": 21.03, "density_g_per_cm3": 2.48, "formation_energy_eV_per_atom": -0.37, "band_gap_eV": 0.0, "magnetic_order": "none"}, "structure": {"origin_choice": 2, "cell": {"a": 7.962}, "sites": [["Ca", "8a", 0.125, 0.125, 0.125], ["Al", "16d", 0.5, 0.5, 0.5]], "relaxed_in": "rev-vdW-DF2", "starting_structure": "a measured one from the Crystallography Open Database", "before_relaxation": {"space_group": "Fd-3m", "origin_choice": 2, "cell": {"a": 8.02}, "sites": [["Ca", "8a", 0.125, 0.125, 0.125], ["Al", "16d", 0.5, 0.5, 0.5]]}}, "measured": ["Measured at an unlisted temperature: a = 8.020 Å (Zeitschrift für Kristallographie 100, 540, 1939; COD 1010450). Cells that old were often given in kX units, and so may be 0.2% too short. The relaxed volume is 2.1% smaller."], "notes_on_the_results": {"notes": ["Relaxed CaAl₂: space group Fd-3m, 6 atoms in the primitive cell, 21.03 Å³ per atom, 2.48 g/cm³", "Neighbours: Ca has 12 Al at 3.30 Å and 4 Ca at 3.45 Å. Al has 6 Al at 2.81 Å and 6 Ca at 3.30 Å [icosahedron].", "Formation energy: −0.370 eV per atom, from fcc Ca (space group Fm-3m) and fcc Al (space group Fm-3m).", "Magnetism: no moments survive from a start with parallel spins.", "Band gap (rev-vdW-DF2): none, so it is a metal. The density of states at the Fermi level, averaged over about 0.1 eV, is 0.47 per eV per atom."]}, "run_times": {"this_calculation": ["VASP, rev-vdW-DF2 single point, 2 runs (6 atoms): 23 s (4×4×4 k-mesh, spin-polarised, light settings) and 26 s (7×7×7 k-mesh) on 16 vCPUs.", "The learned potential PET-OMat, finite-difference Hessian to precondition DFT's relaxation (6 atoms): 8 s on 4 vCPUs (AMD EPYC).", "VASP, rev-vdW-DF2 relaxation (6 atoms, 6×6×6 k-mesh, 3 steps): 26 s on 16 vCPUs (AMD EPYC).", "VASP, rev-vdW-DF2 single point with band energies (6 atoms, 7×7×7 k-mesh, bands at 45 k-points): 41 s on 16 vCPUs (AMD EPYC).", "Together these used 31 vCPU-minutes."]}}